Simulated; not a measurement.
{"material": "amorphous P₀.₇Sc₀.₃O₂.₂ on GaN", "family": "amorphous insulators on GaN and silicon carbide", "design": {"channel": "GaN", "host": "P", "guest": "Sc", "share": 0.3, "nitrogen": 0}, "what": "one cell of amorphous P₀.₇Sc₀.₃O₂.₂", "formula": "Sc10O75P24", "method": "Quenched from the melt with the learned potential PET-MAD, which also gave the vibrations, and relaxed with its cell in r²SCAN (our DFT code). The gap with vibrations is from one snapshot, so its difference from the gap at rest is noisy. A gap is at Γ. It passes over one filled level for every 20 anions, and up to as many empty ones that are spread over fewer than ten atoms. The optical permittivity is from r²SCAN in VASP.", "check_against_measurements": {"summary": "Barriers for holes were compared with 18 photoemission values from three groups, mostly of simple oxides on GaN. A change of insulator within one group's values was 0.63 eV off, against 1.03 eV for predicting no change, but among the metal oxides alone it was hardly better than predicting no change. Barriers for electrons failed the same check (1.6 eV off, no better than no change), and oxynitrides, the interface's own dipole and the other properties are unchecked.", "properties": {"barrier for holes": {"bar": "missed, with an error in a change of 0.63 eV, where 0.5 was allowed and predicting no change gives 1.03", "least_change_taken_as_resolved": "0.65 eV"}}, "failed": {"barrier for electrons": "an error in a change of 1.63 eV, against a bar of 0.50 and 1.60 for predicting no change"}}, "known_limit": "Against 12 measured cases on GaN and SiC, ten of this method's conduction edges were within about 0.8 eV, as often high as low. MgO's was about 3 eV too low, and that of an oxide of Al and Ti 1.5 eV too high. So a change in the barrier for electrons between insulators was no better than predicting none.", "caveats": ["By our own rule, a cell is partly crystallised if its cations' strongest Bragg peak is over half a perfect crystal's. Glassy ones have 0.15 to 0.4 of it, and some lie between.", "The hybrid's gaps of these glasses can miss those of real films by about 2 eV either way. Silica's is 9.9 eV against a measured 8.9 (Afanas'ev and Stesmans, 2000), and MgO's barriers on GaN are 2.3 eV for holes and 0.1 for electrons, against a measured 1.2 and 2.8 (Supardan and colleagues, 2019)."], "quench_ps": 13.8, "partly_crystallised": false, "density_g_cm3": 2.117, "optical_permittivity_zz": 2.232, "gap_ev": {"r2scan": 5.147, "hse06": 6.56, "dielectric_dependent_pbe0": 9.478, "dielectric_dependent_pbe0_with_vibrations": 8.806}, "cations": {"P": {"anions_around": 4.0, "median_bond_angstrom": 1.523}, "Sc": {"anions_around": 5.2, "median_bond_angstrom": 2.07}}, "largest_force_left_ev_angstrom": 0.054, "structure_from_learned_potential": {"lattice_angstrom": [[12.437, 0.0, 0.0], [0.0, 12.437, 0.0], [0.0, 0.0, 12.437]], "sites_fractional": [["Sc", 0.2352, 0.0636, 0.782], ["O", 0.8313, 0.115, 0.2348], ["O", 0.4745, 0.3066, 0.809], ["Sc", 0.2116, 0.6508, 0.5119], ["P", 0.5527, 0.3034, 0.9105], ["O", 0.7585, 0.4605, 0.0222], ["O", 0.2874, 0.228, 0.7989], ["P", 0.9745, 0.0861, 0.749], ["P", 0.8885, 0.4591, 0.9824], ["O", 0.9198, 0.5738, 0.9584], ["P", 0.7462, 0.3548, 0.3634], ["O", 0.4661, 0.6971, 0.1174], ["O", 0.9778, 0.2575, 0.4495], ["P", 0.8249, 0.918, 0.8144], ["P", 0.3792, 0.8987, 0.2995], ["P", 0.4391, 0.9736, 0.6501], ["O", 0.1318, 0.3755, 0.3805], ["O", 0.9926, 0.8561, 0.6311], ["P", 0.6033, 0.702, 0.874], ["O", 0.5388, 0.9988, 0.5846], ["O", 0.9387, 0.9758, 0.8053], ["O", 0.1379, 0.169, 0.3687], ["O", 0.4701, 0.5329, 0.2378], ["Sc", 0.6209, 0.87, 0.6662], ["O", 0.8836, 0.1625, 0.7622], ["O", 0.3292, 0.7662, 0.8601], ["P", 0.3315, 0.8606, 0.9356], ["O", 0.3584, 0.059, 0.675], ["O", 0.8861, 0.9757, 0.0977], ["O", 0.1626, 0.9242, 0.7156], ["O", 0.0124, 0.0239, 0.2417], ["O", 0.8484, 0.4191, 0.4125], ["O", 0.0632, 0.7584, 0.0307], ["O", 0.2109, 0.6299, 0.9723], ["Sc", 0.8829, 0.2655, 0.1572], ["O", 0.0783, 0.9613, 0.4815], ["O", 0.7834, 0.9617, 0.9271], ["O", 0.6344, 0.7384, 0.763], ["O", 0.0123, 0.2698, 0.2495], ["P", 0.0763, 0.2754, 0.3541], ["O", 0.7981, 0.7187, 0.2756], ["O", 0.8767, 0.3422, 0.6077], ["O", 0.4829, 0.9086, 0.7452], ["O", 0.5009, 0.6384, 0.8825], ["P", 0.0994, 0.822, 0.6997], ["O", 0.7591, 0.3335, 0.2464], ["O", 0.9883, 0.0592, 0.6271], ["O", 0.692, 0.9219, 0.1016], ["O", 0.3214, 0.7864, 0.2748], ["P", 0.6802, 0.7313, 0.3281], ["O", 0.7481, 0.9541, 0.7293], ["O", 0.8462, 0.8003, 0.8179], ["P", 0.4338, 0.8032, 0.5065], ["O", 0.2525, 0.5087, 0.564], ["O", 0.1331, 0.8553, 0.264], ["Sc", 0.3481, 0.59, 0.8822], ["O", 0.9382, 0.4091, 0.0794], ["O", 0.8539, 0.2038, 0.0185], ["O", 0.6532, 0.2507, 0.8682], ["O", 0.4556, 0.8636, 0.3964], ["O", 0.951, 0.7767, 0.4007], ["O", 0.2803, 0.965, 0.8961], ["P", 0.469, 0.5765, 0.1221], ["O", 0.2526, 0.823, 0.0359], ["O", 0.4486, 0.4876, 0.5306], ["O", 0.6055, 0.7831, 0.2524], ["O", 0.5418, 0.7763, 0.5521], ["O", 0.3144, 0.4241, 0.8584], ["P", 0.8798, 0.3184, 0.4937], ["P", 0.1967, 0.7549, 0.2699], ["P", 0.3489, 0.3308, 0.7904], ["Sc", 0.9507, 0.725, 0.9215], ["O", 0.7732, 0.2566, 0.4429], ["O", 0.5956, 0.5459, 0.0824], ["P", 0.1774, 0.7217, 0.042], ["Sc", 0.1372, 0.0123, 0.3429], ["O", 0.5037, 0.2751, 0.0125], ["P", 0.6548, 0.5111, 0.9798], ["O", 0.3542, 0.3682, 0.6667], ["P", 0.8503, 0.8119, 0.3542], ["O", 0.1558, 0.7411, 0.626], ["O", 0.3792, 0.5662, 0.7104], ["O", 0.588, 0.4342, 0.9106], ["P", 0.3611, 0.4887, 0.6186], ["O", 0.639, 0.4037, 0.3917], ["O", 0.4482, 0.9301, 0.208], ["P", 0.9783, 0.9543, 0.5503], ["O", 0.2996, 0.9793, 0.3396], ["O", 0.7349, 0.812, 0.4167], ["O", 0.6383, 0.6324, 0.3839], ["O", 0.8425, 0.7952, 0.0294], ["O", 0.3955, 0.5248, 0.0427], ["O", 0.0589, 0.7659, 0.7997], ["O", 0.4359, 0.8878, 0.99], ["Sc", 0.815, 0.2463, 0.8815], ["O", 0.3699, 0.8862, 0.5772], ["O", 0.0801, 0.118, 0.7961], ["O", 0.6211, 0.783, 0.961], ["P", 0.795, 0.9049, 0.043], ["Sc", 0.5267, 0.5156, 0.3903], ["P", 0.8952, 0.0158, 0.2192], ["O", 0.1918, 0.6844, 0.1644], ["O", 0.691, 0.6045, 0.9063], ["O", 0.3617, 0.7081, 0.4862], ["O", 0.8828, 0.3934, 0.8804], ["O", 0.871, 0.954, 0.5012], ["O", 0.1736, 0.6772, 0.3593], ["O", 0.8438, 0.9162, 0.2832], ["Sc", 0.5443, 0.8402, 0.1001]]}, "structure_after_r2scan": {"lattice_angstrom": [[12.998, -0.418, 0.287], [-0.418, 12.409, 0.306], [0.287, 0.306, 11.662]], "sites_fractional": [["Sc", 0.264, 0.0554, 0.8115], ["O", 0.8262, 0.1158, 0.2092], ["O", 0.4777, 0.3088, 0.7814], ["Sc", 0.2229, 0.6555, 0.5384], ["P", 0.5706, 0.2999, 0.8666], ["O", 0.7537, 0.4621, 0.9971], ["O", 0.3002, 0.2199, 0.8385], ["P", 0.0181, 0.0958, 0.7707], ["P", 0.8715, 0.4623, 0.9323], ["O", 0.9043, 0.5796, 0.9032], ["P", 0.7387, 0.3359, 0.3563], ["O", 0.5426, 0.6657, 0.1448], ["O", 0.953, 0.2268, 0.4372], ["P", 0.8342, 0.9247, 0.8057], ["P", 0.3717, 0.9275, 0.2825], ["P", 0.4668, 0.9892, 0.6705], ["O", 0.0845, 0.3827, 0.3673], ["O", 0.031, 0.8717, 0.6413], ["P", 0.596, 0.7095, 0.8621], ["O", 0.5564, 0.0225, 0.5852], ["O", 0.9406, 0.9937, 0.8092], ["O", 0.1192, 0.1861, 0.331], ["O", 0.4787, 0.496, 0.2531], ["Sc", 0.6371, 0.8876, 0.6464], ["O", 0.9614, 0.1949, 0.7755], ["O", 0.3242, 0.7543, 0.855], ["P", 0.3243, 0.8311, 0.951], ["O", 0.397, 0.0726, 0.7103], ["O", 0.88, 0.9569, 0.1029], ["O", 0.1986, 0.9275, 0.7276], ["O", 0.9956, 0.0261, 0.2436], ["O", 0.8351, 0.3857, 0.4248], ["O", 0.0445, 0.6994, 0.0541], ["O", 0.2072, 0.6062, 0.9929], ["Sc", 0.8627, 0.2678, 0.1163], ["O", 0.1095, 0.9821, 0.4725], ["O", 0.7819, 0.9514, 0.9263], ["O", 0.6429, 0.7484, 0.7452], ["O", 0.9843, 0.2748, 0.2208], ["P", 0.046, 0.2785, 0.3281], ["O", 0.766, 0.7405, 0.2904], ["O", 0.8349, 0.2594, 0.6122], ["O", 0.5154, 0.9164, 0.7595], ["O", 0.498, 0.6386, 0.8612], ["P", 0.1217, 0.8327, 0.7194], ["O", 0.7568, 0.3381, 0.2298], ["O", 0.0525, 0.0748, 0.6426], ["O", 0.6901, 0.9016, 0.1147], ["O", 0.3124, 0.811, 0.2719], ["P", 0.6565, 0.7437, 0.3631], ["O", 0.7646, 0.9655, 0.7173], ["O", 0.8589, 0.8096, 0.8061], ["P", 0.4288, 0.8343, 0.5113], ["O", 0.2561, 0.4998, 0.5424], ["O", 0.1312, 0.8665, 0.2532], ["Sc", 0.3477, 0.5878, 0.8952], ["O", 0.9281, 0.4092, 0.0255], ["O", 0.8211, 0.2168, 0.9714], ["O", 0.657, 0.256, 0.7979], ["O", 0.4251, 0.9125, 0.4011], ["O", 0.9265, 0.7861, 0.4097], ["O", 0.3224, 0.9514, 0.9196], ["P", 0.4901, 0.5553, 0.1344], ["O", 0.212, 0.8086, 0.0194], ["O", 0.4461, 0.4822, 0.549], ["O", 0.5821, 0.8052, 0.3003], ["O", 0.5368, 0.8079, 0.5351], ["O", 0.3464, 0.416, 0.8871], ["P", 0.8538, 0.2678, 0.4873], ["P", 0.1917, 0.772, 0.2801], ["P", 0.3582, 0.3258, 0.8085], ["Sc", 0.9445, 0.7289, 0.9282], ["O", 0.754, 0.22, 0.4199], ["O", 0.5805, 0.49, 0.0681], ["P", 0.159, 0.6932, 0.056], ["Sc", 0.1369, 0.0308, 0.3108], ["O", 0.5379, 0.2618, 0.9833], ["P", 0.651, 0.502, 0.9585], ["O", 0.326, 0.3646, 0.6825], ["P", 0.8294, 0.8206, 0.3718], ["O", 0.1637, 0.7385, 0.6575], ["O", 0.3418, 0.5672, 0.711], ["O", 0.6058, 0.4341, 0.8642], ["P", 0.3444, 0.483, 0.6214], ["O", 0.6405, 0.3829, 0.3976], ["O", 0.4557, 0.944, 0.1919], ["P", 0.0202, 0.9773, 0.5608], ["O", 0.2952, 0.012, 0.2922], ["O", 0.7243, 0.8134, 0.4571], ["O", 0.6235, 0.6315, 0.4114], ["O", 0.8285, 0.7806, 0.0346], ["O", 0.3974, 0.5489, 0.0646], ["O", 0.0688, 0.7918, 0.8326], ["O", 0.4035, 0.8057, 0.0369], ["Sc", 0.8161, 0.2481, 0.8114], ["O", 0.3863, 0.9063, 0.606], ["O", 0.1103, 0.0896, 0.842], ["O", 0.6022, 0.7945, 0.9487], ["P", 0.7882, 0.8897, 0.048], ["Sc", 0.5362, 0.4932, 0.4072], ["P", 0.8847, 0.0181, 0.2193], ["O", 0.1862, 0.6822, 0.189], ["O", 0.6764, 0.6183, 0.9095], ["O", 0.3575, 0.7359, 0.4995], ["O", 0.8551, 0.4059, 0.8225], ["O", 0.9138, 0.9838, 0.5271], ["O", 0.1681, 0.7107, 0.3935], ["O", 0.8225, 0.936, 0.3119], ["Sc", 0.5415, 0.8264, 0.1127]]}, "run_times": ["r²SCAN and HSE06 on the channel's crystal in our DFT code (4 atoms): 11 s on 16 vCPUs (Intel Xeon).", "melt, quench and vibrations of the glass with PET-MAD, 6 runs (109 atoms): 4,209 to 4,578 s each on 4 vCPUs (AMD EPYC).", "r²SCAN relaxation of the glass in our DFT code, 5 runs (109 atoms): 296 to 672 s each on 16 vCPUs (AMD EPYC, Intel Xeon).", "levels of the glass in our DFT code, once with HSE06 and twice with dielectric-dependent PBE0, 5 runs (109 atoms): 243 to 1,082 s each on 16 vCPUs (AMD EPYC, Intel Xeon).", "r²SCAN relaxation of the glass in our DFT code, with no result: 1,463 s on 16 vCPUs (AMD EPYC).", "melt and quench of the insulator on the channel with PET-MAD, 10 runs (292 atoms): 1,144 to 2,740 s each on 16 vCPUs (AMD EPYC).", "r²SCAN relaxation of the stack in our DFT code, 10 runs (382 atoms): 506 to 1,544 s each on 16 vCPUs (Intel Xeon)."]}